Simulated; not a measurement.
{"formula": "KIn3Br4", "space_group": "P2/c", "property": "electric field gradients and quadrupole couplings", "method": {"name": "r²SCAN+rVV10", "program": "dft", "known_error": "In our tests on 74 crystals, 83 quadrupole couplings of various elements lay typically 10% from the measured ones, and within 25% four times in five, though small ones can be far off."}, "notes": ["The gradients are for atoms at rest. Vzz is the tensor's principal value of largest size. A coupling is the size of eQVzz/h, for the isotope's tabulated quadrupole moment Q (Stone, IAEA, INDC(NDS)-0833, 2021). A site's number counts its element's sites in the structure's order.", "Spin–orbit coupling is left out, which can move the gradients at and beside In. In our tests it moved some heavy elements' by next to nothing, and Bi's in Bi₂Se₃ by over half.", "The remaining notes are on the crystal's structure and ground state.", "The gap of a halide in r²SCAN+rVV10 is typically 25 to 35% too narrow, by our tests."], "caution": "Some of these results are doubtful; see the notes after them.", "structure": {"cell": {"a": 8.297, "b": 8.273, "c": 7.944, "beta": 102.81}, "sites": [["K", "2e", 0, 0.1173, 0.25], ["In", "2e", 0, 0.6679, 0.25], ["In", "2f", 0.5, 0.3848, 0.25], ["In", "2f", 0.5, 0.8239, 0.25], ["Br", "4g", 0.2919, 0.0784, 0.045], ["Br", "4g", 0.2044, 0.4175, 0.4532]], "relaxed_in": "r²SCAN+rVV10", "starting_structure": "a calculated one from the Alexandria database"}, "values": {"sites": {"K": {"Vzz_1e21_V_per_m2": -1.03, "asymmetry": 0.34, "isotope": "39K", "quadrupole_coupling_size_MHz": 1.5, "highest_NQR_line_MHz": 0.763}, "In1": {"Vzz_1e21_V_per_m2": -6.77, "asymmetry": 0.91, "isotope": "115In", "quadrupole_coupling_size_MHz": 126, "highest_NQR_line_MHz": 19.6}, "In2": {"Vzz_1e21_V_per_m2": 2.37, "asymmetry": 0.48, "isotope": "115In", "quadrupole_coupling_size_MHz": 44.2, "highest_NQR_line_MHz": 7.22}, "In3": {"Vzz_1e21_V_per_m2": -6.61, "asymmetry": 0.95, "isotope": "115In", "quadrupole_coupling_size_MHz": 123, "highest_NQR_line_MHz": 19.0}, "Br1": {"Vzz_1e21_V_per_m2": 6.27, "asymmetry": 0.71, "Vzz_axis": "towards a neighbouring In", "isotope": "79Br", "quadrupole_coupling_size_MHz": 46.8, "highest_NQR_line_MHz": 25.3}, "Br2": {"Vzz_1e21_V_per_m2": -7.37, "asymmetry": 0.64, "Vzz_axis": "towards a neighbouring K", "isotope": "79Br", "quadrupole_coupling_size_MHz": 55.0, "highest_NQR_line_MHz": 29.3}}}, "ground_state": {"method": "r²SCAN+rVV10", "program": "dft", "energy_above_hull_meV_per_atom": 40, "magnetic_order": "none"}, "notes_on_the_results": {"notes": ["By Löwdin's projections, Br1's p orbital along the axis of Vzz holds 1.75 electrons, and the two across it 1.85 each on average; Br2's p orbital along the axis of Vzz holds 1.87 electrons, and the two across it 1.76 each on average. These counts move charge from anions to cations, so they compare only between sites with like neighbours, and to about 0.03 electron. In our tests an imbalance of under 0.2 electron followed the gradient poorly.", "Where the asymmetry is near 1, Vzz's sign and axis say little.", "The remaining notes are on the crystal's structure and ground state.", "The crystal's relaxation moved far from the starting structure."]}, "run_times": {"this_property": ["r²SCAN+rVV10 single point with electric field gradients (16 atoms, 90 k-points): 23 s on 16 vCPUs (Intel Xeon).", "r²SCAN+rVV10 single point (16 atoms, 90 k-points): 24 s on 16 vCPUs (Intel Xeon).", "Together these used 13 vCPU-minutes."]}}